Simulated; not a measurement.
{"formula": "PrCo2Ga8", "space_group": "Pbam", "property": "electric field gradients and quadrupole couplings", "method": {"name": "r²SCAN", "program": "our DFT code", "known_error": "In our tests on 74 crystals, 83 quadrupole couplings of various elements lay typically 10% from the measured ones, and within 25% four times in five, though small ones can be far off."}, "notes": ["The gradients are for atoms at rest. Vzz is the tensor's principal value of largest size. A coupling is the size of eQVzz/h, for the isotope's tabulated quadrupole moment Q (Stone, IAEA, INDC(NDS)-0833, 2021). A site's number counts its element's sites in the structure's order.", "In our tests on five metals of lanthanides with 4f in the core, each relaxed in both codes, our DFT code's and VASP's gradients at atoms other than the lanthanide and Pt differed by up to a quarter, and small ones and their asymmetries by more.", "Any hyperfine field from the 4f moments of Pr is left out.", "The remaining notes are on the crystal's structure and ground state.", "Pr is calculated as trivalent, with its 4f electrons held in the core, so their moment and levels are left out. Its PAW file is pslibrary's, regenerated with an added f projector that was set by agreement with VASP.", "r²SCAN puts the magnetic metals Cr, Fe and Co too low in energy beside many of their compounds, so one that has been made can seem unstable, most of all where that element is among its competing phases."], "caution": "Some of these results are doubtful; see the notes after them.", "values": {"sites": {"Pr": {"Vzz_1e21_V_per_m2": null}, "Co1": {"Vzz_1e21_V_per_m2": 1.45, "asymmetry": 0.92, "isotope": "59Co", "quadrupole_coupling_size_MHz": 14.7, "highest_NQR_line_MHz": 2.87}, "Co2": {"Vzz_1e21_V_per_m2": -2.1, "asymmetry": 0.45, "isotope": "59Co", "quadrupole_coupling_size_MHz": 21.3, "highest_NQR_line_MHz": 4.48}, "Ga1": {"Vzz_1e21_V_per_m2": -11.6, "asymmetry": 0.22, "Vzz_axis": "towards a neighbouring Co", "isotope": "69Ga", "quadrupole_coupling_size_MHz": 47.8, "highest_NQR_line_MHz": 24.1}, "Ga2": {"Vzz_1e21_V_per_m2": 10.9, "asymmetry": 0.61, "Vzz_axis": "at 88° to its shortest bond (to Co)", "isotope": "69Ga", "quadrupole_coupling_size_MHz": 45.2, "highest_NQR_line_MHz": 23.9}, "Ga3": {"Vzz_1e21_V_per_m2": -12.4, "asymmetry": 0.18, "Vzz_axis": "towards a neighbouring Co", "isotope": "69Ga", "quadrupole_coupling_size_MHz": 51.1, "highest_NQR_line_MHz": 25.7}, "Ga4": {"Vzz_1e21_V_per_m2": -12.0, "asymmetry": 0.47, "Vzz_axis": "towards a neighbouring Co", "isotope": "69Ga", "quadrupole_coupling_size_MHz": 49.7, "highest_NQR_line_MHz": 25.7}, "Ga5": {"Vzz_1e21_V_per_m2": 3.64, "asymmetry": 0.15, "Vzz_axis": "at 90° to its shortest bond (to Co)", "isotope": "69Ga", "quadrupole_coupling_size_MHz": 15.0, "highest_NQR_line_MHz": 7.55}, "Ga6": {"Vzz_1e21_V_per_m2": 4.64, "asymmetry": 0.22, "Vzz_axis": "at 87° to its shortest bond (to Co)", "isotope": "69Ga", "quadrupole_coupling_size_MHz": 19.2, "highest_NQR_line_MHz": 9.67}, "Ga7": {"Vzz_1e21_V_per_m2": 4.42, "asymmetry": 0.04, "Vzz_axis": "at 89° to its shortest bond (to Co)", "isotope": "69Ga", "quadrupole_coupling_size_MHz": 18.3, "highest_NQR_line_MHz": 9.15}, "Ga8": {"Vzz_1e21_V_per_m2": 7.22, "asymmetry": 0.13, "Vzz_axis": "at 83° to its shortest bond (to Co)", "isotope": "69Ga", "quadrupole_coupling_size_MHz": 29.9, "highest_NQR_line_MHz": 15.0}, "Ga9": {"Vzz_1e21_V_per_m2": 7.04, "asymmetry": 0.05, "Vzz_axis": "at 84° to its shortest bond (to Co)", "isotope": "69Ga", "quadrupole_coupling_size_MHz": 29.1, "highest_NQR_line_MHz": 14.6}}}, "structure": {"cell": {"a": 12.307, "b": 14.273, "c": 4.02}, "sites": [["Pr", "4g", 0.157, 0.1801, 0], ["Co", "4g", 0.035, 0.5953, 0], ["Co", "4g", 0.1541, 0.9039, 0], ["Ga", "2a", 0, 0, 0], ["Ga", "2d", 0, 0.5, 0.5], ["Ga", "4g", 0.099, 0.7468, 0], ["Ga", "4g", 0.1587, 0.4558, 0], ["Ga", "4h", 0.0252, 0.8679, 0.5], ["Ga", "4h", 0.0481, 0.3201, 0.5], ["Ga", "4h", 0.1621, 0.6204, 0.5], ["Ga", "4h", 0.1716, 0.0084, 0.5], ["Ga", "4h", 0.239, 0.8258, 0.5]], "relaxed_in": "r²SCAN", "starting_structure": "a calculated one from the Materials Project"}, "ground_state": {"method": "r²SCAN", "program": "our DFT code", "energy_above_hull_meV_per_atom": 25, "magnetic_order_without_4f_moments": "none"}, "notes_on_the_results": {"notes": ["In 10²¹ V/m², Vzz comes out as −6.5 (asymmetry 0.76) at Pr. That isn't given as a value, since the 4f electrons are frozen as a round shell, which leaves out their own gradient.", "By Löwdin's projections, Ga1's p orbital along the axis of Vzz holds 0.82 electrons, and the two across it 0.65 each on average; Ga3's p orbital along the axis of Vzz holds 0.83 electrons, and the two across it 0.65 each on average; Ga4's p orbital along the axis of Vzz holds 0.81 electrons, and the two across it 0.58 each on average. These counts move charge from anions to cations, so they compare only between sites with like neighbours, and to about 0.03 electron. In our tests such counts followed large changes of a gradient, but not always those of about 10%.", "At Co1 and Co2, a coarser mesh of k-points may change the gradient by up to a quarter, or by 0.04 × 10²¹ V/m² where it is small.", "Where the asymmetry is near 1, Vzz's sign and axis say little."]}, "run_times": {"this_property": ["Our DFT code, r²SCAN single point with electric field gradients, 2 runs (44 atoms): 71 s (84 k-points) and 2.0 min (162 k-points) on 16 vCPUs (Intel Xeon).", "Our DFT code, r²SCAN single point (44 atoms, 132 k-points): 3.6 min on 16 vCPUs (Intel Xeon).", "Together these used 1.8 vCPU-hours."]}}